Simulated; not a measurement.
{"formula": "MnIr3", "space_group": "I4/mmm", "property": "magnetocrystalline anisotropy and orbital moments", "method": {"name": "r²SCAN with spin–orbit coupling, in the projected form, by second variation, summed by tetrahedra", "program": "dft", "known_error": "On 20 ferromagnetic metals in our tests, given their measured structures and orders, it had the measured easy direction for 16 and the anisotropy constant within a factor of two for 10, but another order can reverse its sign. r²SCAN has no unique form for spins that can tilt. On 60 random magnets with small cells, in the DFT code but with smearing, older PAW data and coarser k-meshes, the spin–orbit part in its multicollinear form, which we trust less, differed from the projected form's by a median of 21%, and had the other sign for 6. In the projected form, second variation came within 10% of self-consistent runs for 56 of the 58 of those that had both."}, "notes": ["With so heavy an element, second variation can be a third off a self-consistent result.", "The anisotropy is for 0 K, and includes the dipolar energy. We haven't tested the orbital moments against measurements.", "An element's sites are numbered as they come in the structure.", "The remaining notes are on the crystal's structure and ground state.", "r²SCAN can give a metal moments that are too large, or that the real one lacks, and can choose the wrong order."], "caution": "The crystal's structure or ground state is in some doubt; see the notes after the results.", "structure": {"cell": {"a": 3.817, "c": 7.659}, "sites": [["Mn", "2a", 0, 0, 0], ["Ir", "2b", 0, 0, 0.5], ["Ir", "4d", 0, 0.5, 0.25]], "relaxed_in": "r²SCAN", "starting_structure": "a calculated one from the Alexandria database"}, "values": {"anisotropy_constant_MJ_per_m3": -7.1, "anisotropy_energy_meV_per_magnetic_atom": -2.5, "easy_plane_at_right_angles_to": "c", "direction_is_clear_of_the_k_point_error": true, "orbital_moments_μB": {"spins along c": {"Mn": 0.059, "Ir1": 0.088}, "spins along a": {"Mn": 0.075, "Ir1": 0.092}}}, "ground_state": {"method": "r²SCAN", "program": "dft", "energy_above_hull_meV_per_atom": 16, "magnetic_order": "antiferromagnetic"}, "notes_on_the_results": {"notes": ["In the calculated order, spins are parallel out to 3.82 Å, and opposed in all of the Mn–Mn pairs at 4.69 Å and in none at 5.40 Å. The real crystal's pattern can be another.", "Spin–orbit coupling is added to the collinear state by second variation. In r²SCAN the spin moments within atomic spheres are Mn ±3.53 μB.", "The spins lie in the plane at right angles to c. Along c they cost 2.47 meV per magnetic atom more, so K = −7.10 MJ/m³, to within about 0.88 from the k-points and how they are summed.", "In meV per magnetic atom, the energy along a less that along c is made of −1.79 from spin–orbit coupling in second variation with smearing, −0.61 from removing the smearing and −0.07 from the dipolar fields between the atoms (without a sample's shape). Half the change in each element's spin–orbit energy is Mn +0.01, Ir −1.04. That splits what two elements cause together equally between them, and would add up to the first part if second order were exact. Here the shares add up to −1.03, which is far from it, so they are at best a rough guide to which element causes the anisotropy.", "Orbital moments are means over a site's atoms, projected on orthogonalised (Löwdin) atomic orbitals, in second variation, and positive where parallel to the atom's spin.", "The dipolar part is summed over the spin density of the run without spin–orbit coupling. It leaves out each atom's field on itself, taking an atom to be all the points that lie nearest to it.", "In its projected form, r²SCAN sees the spin density only along the direction that is being tested, so a tilt of the spins away from that direction has no exchange field.", "The finest k-mesh has 11,664 points. The directions' energies are summed on it by tetrahedra, which have no smearing but converge more slowly with the k-mesh. The density, the spin and orbital moments and the elements' shares have a Gaussian smearing of 0.1 eV. The PAW data and the cutoff, of 627 eV, are the defaults of the DFT code.", "The remaining notes are on the crystal's structure and ground state.", "Learned potentials relaxed some other structures of this formula and put them higher, and DFT didn't calculate them, so one may still be lower."]}, "run_times": {"this_property": ["r²SCAN single point (8 atoms, 432 k-points, spin-polarised): 21 s on 4 vCPUs (Intel Xeon).", "NumPy and SciPy, dipolar sum over the spin density: 5 s on 4 vCPUs (Intel Xeon).", "r²SCAN single point with force-theorem magnetic anisotropy, continued from the converged state, 2 runs (8 atoms, 432 k-points, spin-polarised): 3.6 min (3,456-point k-mesh for the non-self-consistent bands) and 8.9 min (11,664-point k-mesh for the non-self-consistent bands) on 4 vCPUs (Intel Xeon).", "Together these used 52 vCPU-minutes."]}}